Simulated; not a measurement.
{"material": "amorphous Ge₀.₆Si₀.₄O₂ on GaN", "family": "amorphous insulators on GaN and silicon carbide", "design": {"channel": "GaN", "host": "Ge", "guest": "Si", "share": 0.4, "nitrogen": 0}, "what": "one periodic stack of amorphous Ge₀.₆Si₀.₄O₂ and GaN(0001), with two interfaces", "formula": "Ga120Ge24H18N120O89Si16", "method": "Quenched from the melt with the learned potential PET-MAD, and partly relaxed in r²SCAN with the channel's inner planes held. The barriers use this stack's line-up, HSE06 edges for the channel, and dielectric-dependent PBE0 edges for the vibrating glass. The channel is two mirrored halves, whose backs are capped with hydrogen and face each other across a gap.", "check_against_measurements": {"summary": "Barriers for holes were compared with 18 photoemission values from three groups, mostly of simple oxides on GaN. A change of insulator within one group's values was 0.63 eV off, against 1.03 eV for predicting no change, but among the metal oxides alone it was hardly better than predicting no change. Barriers for electrons failed the same check (1.6 eV off, no better than no change), and oxynitrides, the interface's own dipole and the other properties are unchecked.", "properties": {"barrier for holes": {"bar": "missed, with an error in a change of 0.63 eV, where 0.5 was allowed and predicting no change gives 1.03", "least_change_taken_as_resolved": "0.65 eV"}}, "failed": {"barrier for electrons": "an error in a change of 1.63 eV, against a bar of 0.50 and 1.60 for predicting no change"}}, "known_limit": "Against 12 measured cases on GaN and SiC, ten of this method's conduction edges were within about 0.8 eV, as often high as low. MgO's was about 3 eV too low, and that of an oxide of Al and Ti 1.5 eV too high. So a change in the barrier for electrons between insulators was no better than predicting none.", "caveats": ["By our own rule, a cell is partly crystallised if its cations' strongest Bragg peak is over half a perfect crystal's. Glassy ones have 0.15 to 0.4 of it, and some lie between.", "The hybrid's gaps of these glasses can miss those of real films by about 2 eV either way. Silica's is 9.9 eV against a measured 8.9 (Afanas'ev and Stesmans, 2000), and MgO's barriers on GaN are 2.3 eV for holes and 0.1 for electrons, against a measured 1.2 and 2.8 (Supardan and colleagues, 2019)."], "quench_ps": 13.8, "partly_crystallised": false, "strongest_bragg_peak_of_the_cations": 0.195, "barriers_ev": {"electrons": 1.743, "holes": 2.906}, "r2scan_gap_at_one_k_point_ev": 2.328, "largest_force_left_ev_angstrom": 0.072, "structure_from_learned_potential": {"lattice_angstrom": [[9.567, 5.524, 0.0], [-9.567, 5.524, 0.0], [0.0, 0.0, 48.07]], "sites_fractional": [["Ga", 0.985, 0.4996, 0.5864], ["Ga", 0.1689, 0.837, 0.5844], ["Ga", 0.9983, 0.0007, 0.5777], ["Ga", 0.1588, 0.3279, 0.5858], ["Ga", 0.3284, 0.6686, 0.584], ["Ga", 0.3343, 0.1692, 0.5803], ["Ga", 0.5009, 0.4986, 0.5808], ["Ga", 0.6637, 0.8332, 0.5853], ["Ga", 0.5011, 0.0011, 0.5834], ["Ga", 0.6602, 0.3332, 0.5831], ["Ga", 0.8245, 0.6674, 0.5874], ["Ga", 0.8292, 0.168, 0.5826], ["N", 0.1565, 0.665, 0.5715], ["N", 0.3334, 0.9978, 0.5703], ["N", 0.1642, 0.1674, 0.569], ["N", 0.3275, 0.4978, 0.5724], ["N", 0.4976, 0.8327, 0.5704], ["N", 0.4971, 0.3311, 0.5674], ["N", 0.6663, 0.6732, 0.5699], ["N", 0.8313, 0.9993, 0.5701], ["N", 0.662, 0.1641, 0.5689], ["N", 0.8243, 0.5048, 0.5704], ["N", 0.0009, 0.8332, 0.5718], ["N", 0.9968, 0.3377, 0.5716], ["Ga", 0.1643, 0.6657, 0.5305], ["Ga", 0.3338, 0.999, 0.5294], ["Ga", 0.1672, 0.1683, 0.5286], ["Ga", 0.3322, 0.4996, 0.5305], ["Ga", 0.5001, 0.8333, 0.53], ["Ga", 0.501, 0.3334, 0.5283], ["Ga", 0.668, 0.6685, 0.5299], ["Ga", 0.8312, 0.9995, 0.5292], ["Ga", 0.6656, 0.1664, 0.5292], ["Ga", 0.8321, 0.501, 0.5303], ["Ga", 0.9998, 0.831, 0.5298], ["Ga", 0.9998, 0.3349, 0.5306], ["N", 0.0, 0.5, 0.5163], ["N", 0.1667, 0.8333, 0.5163], ["N", 0.0, 0.0, 0.5163], ["N", 0.1667, 0.3333, 0.5163], ["N", 0.3333, 0.6667, 0.5163], ["N", 0.3333, 0.1667, 0.5163], ["N", 0.5, 0.5, 0.5163], ["N", 0.6667, 0.8333, 0.5163], ["N", 0.5, 0.0, 0.5163], ["N", 0.6667, 0.3333, 0.5163], ["N", 0.8333, 0.6667, 0.5163], ["N", 0.8333, 0.1667, 0.5163], ["Ga", 0.0, 0.5, 0.4756], ["Ga", 0.1667, 0.8333, 0.4756], ["Ga", 0.0, 0.0, 0.4756], ["Ga", 0.1667, 0.3333, 0.4756], ["Ga", 0.3333, 0.6667, 0.4756], ["Ga", 0.3333, 0.1667, 0.4756], ["Ga", 0.5, 0.5, 0.4756], ["Ga", 0.6667, 0.8333, 0.4756], ["Ga", 0.5, 0.0, 0.4756], ["Ga", 0.6667, 0.3333, 0.4756], ["Ga", 0.8333, 0.6667, 0.4756], ["Ga", 0.8333, 0.1667, 0.4756], ["N", 0.1667, 0.6667, 0.4623], ["N", 0.3333, 1.0, 0.4623], ["N", 0.1667, 0.1667, 0.4623], ["N", 0.3333, 0.5, 0.4623], ["N", 0.5, 0.8333, 0.4623], ["N", 0.5, 0.3333, 0.4623], ["N", 0.6667, 0.6667, 0.4623], ["N", 0.8333, 1.0, 0.4623], ["N", 0.6667, 0.1667, 0.4623], ["N", 0.8333, 0.5, 0.4623], ["N", 0.0, 0.8333, 0.4623], ["N", 1.0, 0.3333, 0.4623], ["Ga", 0.1667, 0.6667, 0.4216], ["Ga", 0.3333, 1.0, 0.4216], ["Ga", 0.1667, 0.1667, 0.4216], ["Ga", 0.3333, 0.5, 0.4216], ["Ga", 0.5, 0.8333, 0.4216], ["Ga", 0.5, 0.3333, 0.4216], ["Ga", 0.6667, 0.6667, 0.4216], ["Ga", 0.8333, 1.0, 0.4216], ["Ga", 0.6667, 0.1667, 0.4216], ["Ga", 0.8333, 0.5, 0.4216], ["Ga", 0.0, 0.8333, 0.4216], ["Ga", 1.0, 0.3333, 0.4216], ["N", 0.0, 0.5, 0.4083], ["N", 0.1667, 0.8333, 0.4083], ["N", 0.0, 0.0, 0.4083], ["N", 0.1667, 0.3333, 0.4083], ["N", 0.3333, 0.6667, 0.4083], ["N", 0.3333, 0.1667, 0.4083], ["N", 0.5, 0.5, 0.4083], ["N", 0.6667, 0.8333, 0.4083], ["N", 0.5, 0.0, 0.4083], ["N", 0.6667, 0.3333, 0.4083], ["N", 0.8333, 0.6667, 0.4083], ["N", 0.8333, 0.1667, 0.4083], ["Ga", 0.0, 0.5, 0.3676], ["Ga", 0.1667, 0.8333, 0.3676], ["Ga", 0.0, 0.0, 0.3676], ["Ga", 0.1667, 0.3333, 0.3676], ["Ga", 0.3333, 0.6667, 0.3676], ["Ga", 0.3333, 0.1667, 0.3676], ["Ga", 0.5, 0.5, 0.3676], ["Ga", 0.6667, 0.8333, 0.3676], ["Ga", 0.5, 0.0, 0.3676], ["Ga", 0.6667, 0.3333, 0.3676], ["Ga", 0.8333, 0.6667, 0.3676], ["Ga", 0.8333, 0.1667, 0.3676], ["N", 0.1667, 0.6667, 0.3542], ["N", 0.3333, 1.0, 0.3542], ["N", 0.1667, 0.1667, 0.3542], ["N", 0.3333, 0.5, 0.3542], ["N", 0.5, 0.8333, 0.3542], ["N", 0.5, 0.3333, 0.3542], ["N", 0.6667, 0.6667, 0.3542], ["N", 0.8333, 1.0, 0.3542], ["N", 0.6667, 0.1667, 0.3542], ["N", 0.8333, 0.5, 0.3542], ["N", 0.0, 0.8333, 0.3542], ["N", 1.0, 0.3333, 0.3542], ["H", 0.3333, 1.0, 0.333], ["H", 0.1667, 0.1667, 0.333], ["H", 0.3333, 0.5, 0.333], ["H", 0.5, 0.8333, 0.333], ["H", 0.6667, 0.6667, 0.333], ["H", 0.6667, 0.1667, 0.333], ["H", 0.8333, 0.5, 0.333], ["H", 0.0, 0.8333, 0.333], ["H", 1.0, 0.3333, 0.333], ["Ga", 0.9985, 0.4922, 0.0007], ["Ga", 0.1759, 0.8336, 0.0003], ["Ga", 0.0042, 0.9961, 0.9974], ["Ga", 0.1699, 0.3299, 0.9995], ["Ga", 0.3386, 0.6689, 0.9997], ["Ga", 0.3441, 0.1762, 0.9993], ["Ga", 0.5012, 0.5022, 0.9991], ["Ga", 0.6692, 0.8361, 0.0034], ["Ga", 0.5066, 0.01, 0.996], ["Ga", 0.6579, 0.3227, 0.0004], ["Ga", 0.8343, 0.6647, 0.999], ["Ga", 0.8396, 0.1676, 0.0041], ["N", 0.1667, 0.6611, 0.0126], ["N", 0.3374, 0.0028, 0.0131], ["N", 0.1665, 0.1611, 0.0124], ["N", 0.3341, 0.4988, 0.0128], ["N", 0.5021, 0.8386, 0.0137], ["N", 0.506, 0.344, 0.0149], ["N", 0.6734, 0.6699, 0.0134], ["N", 0.8407, 0.9994, 0.0135], ["N", 0.6736, 0.1666, 0.0144], ["N", 0.8299, 0.4967, 0.0115], ["N", 0.0027, 0.8287, 0.0115], ["N", 0.005, 0.3318, 0.0154], ["Ga", 0.1671, 0.6659, 0.0536], ["Ga", 0.335, 0.0013, 0.0533], ["Ga", 0.1667, 0.1657, 0.0531], ["Ga", 0.3335, 0.4996, 0.0534], ["Ga", 0.4995, 0.8349, 0.0538], ["Ga", 0.5005, 0.3349, 0.0544], ["Ga", 0.6673, 0.666, 0.0541], ["Ga", 0.8352, 0.9998, 0.0544], ["Ga", 0.6661, 0.1658, 0.0543], ["Ga", 0.8322, 0.4992, 0.0533], ["Ga", 0.0006, 0.8331, 0.0532], ["Ga", 0.0014, 0.3336, 0.0549], ["N", 0.0, 0.5, 0.0673], ["N", 0.1667, 0.8333, 0.0673], ["N", 0.0, 0.0, 0.0673], ["N", 0.1667, 0.3333, 0.0673], ["N", 0.3333, 0.6667, 0.0673], ["N", 0.3333, 0.1667, 0.0673], ["N", 0.5, 0.5, 0.0673], ["N", 0.6667, 0.8333, 0.0673], ["N", 0.5, 0.0, 0.0673], ["N", 0.6667, 0.3333, 0.0673], ["N", 0.8333, 0.6667, 0.0673], ["N", 0.8333, 0.1667, 0.0673], ["Ga", 0.0, 0.5, 0.1081], ["Ga", 0.1667, 0.8333, 0.1081], ["Ga", 0.0, 0.0, 0.1081], ["Ga", 0.1667, 0.3333, 0.1081], ["Ga", 0.3333, 0.6667, 0.1081], ["Ga", 0.3333, 0.1667, 0.1081], ["Ga", 0.5, 0.5, 0.1081], ["Ga", 0.6667, 0.8333, 0.1081], ["Ga", 0.5, 0.0, 0.1081], ["Ga", 0.6667, 0.3333, 0.1081], ["Ga", 0.8333, 0.6667, 0.1081], ["Ga", 0.8333, 0.1667, 0.1081], ["N", 0.1667, 0.6667, 0.1214], ["N", 0.3333, 1.0, 0.1214], ["N", 0.1667, 0.1667, 0.1214], ["N", 0.3333, 0.5, 0.1214], ["N", 0.5, 0.8333, 0.1214], ["N", 0.5, 0.3333, 0.1214], ["N", 0.6667, 0.6667, 0.1214], ["N", 0.8333, 1.0, 0.1214], ["N", 0.6667, 0.1667, 0.1214], ["N", 0.8333, 0.5, 0.1214], ["N", 0.0, 0.8333, 0.1214], ["N", 1.0, 0.3333, 0.1214], ["Ga", 0.1667, 0.6667, 0.1621], ["Ga", 0.3333, 1.0, 0.1621], ["Ga", 0.1667, 0.1667, 0.1621], ["Ga", 0.3333, 0.5, 0.1621], ["Ga", 0.5, 0.8333, 0.1621], ["Ga", 0.5, 0.3333, 0.1621], ["Ga", 0.6667, 0.6667, 0.1621], ["Ga", 0.8333, 1.0, 0.1621], ["Ga", 0.6667, 0.1667, 0.1621], ["Ga", 0.8333, 0.5, 0.1621], ["Ga", 0.0, 0.8333, 0.1621], ["Ga", 1.0, 0.3333, 0.1621], ["N", 0.0, 0.5, 0.1754], ["N", 0.1667, 0.8333, 0.1754], ["N", 0.0, 0.0, 0.1754], ["N", 0.1667, 0.3333, 0.1754], ["N", 0.3333, 0.6667, 0.1754], ["N", 0.3333, 0.1667, 0.1754], ["N", 0.5, 0.5, 0.1754], ["N", 0.6667, 0.8333, 0.1754], ["N", 0.5, 0.0, 0.1754], ["N", 0.6667, 0.3333, 0.1754], ["N", 0.8333, 0.6667, 0.1754], ["N", 0.8333, 0.1667, 0.1754], ["Ga", 0.0, 0.5, 0.2161], ["Ga", 0.1667, 0.8333, 0.2161], ["Ga", 0.0, 0.0, 0.2161], ["Ga", 0.1667, 0.3333, 0.2161], ["Ga", 0.3333, 0.6667, 0.2161], ["Ga", 0.3333, 0.1667, 0.2161], ["Ga", 0.5, 0.5, 0.2161], ["Ga", 0.6667, 0.8333, 0.2161], ["Ga", 0.5, 0.0, 0.2161], ["Ga", 0.6667, 0.3333, 0.2161], ["Ga", 0.8333, 0.6667, 0.2161], ["Ga", 0.8333, 0.1667, 0.2161], ["N", 0.1667, 0.6667, 0.2294], ["N", 0.3333, 1.0, 0.2294], ["N", 0.1667, 0.1667, 0.2294], ["N", 0.3333, 0.5, 0.2294], ["N", 0.5, 0.8333, 0.2294], ["N", 0.5, 0.3333, 0.2294], ["N", 0.6667, 0.6667, 0.2294], ["N", 0.8333, 1.0, 0.2294], ["N", 0.6667, 0.1667, 0.2294], ["N", 0.8333, 0.5, 0.2294], ["N", 0.0, 0.8333, 0.2294], ["N", 1.0, 0.3333, 0.2294], ["H", 0.3333, 1.0, 0.2506], ["H", 0.1667, 0.1667, 0.2506], ["H", 0.3333, 0.5, 0.2506], ["H", 0.5, 0.8333, 0.2506], ["H", 0.6667, 0.6667, 0.2506], ["H", 0.6667, 0.1667, 0.2506], ["H", 0.8333, 0.5, 0.2506], ["H", 0.0, 0.8333, 0.2506], ["H", 1.0, 0.3333, 0.2506], ["O", 0.4638, 0.4744, 0.8107], ["O", 0.8308, 0.6337, 0.8542], ["O", 0.3485, 0.2713, 0.9655], ["Si", 0.3675, 0.7596, 0.7697], ["Si", 0.986, 0.3139, 0.9515], ["Ge", 0.482, 0.266, 0.9479], ["Ge", 0.8637, 0.7254, 0.8221], ["O", 0.5169, 0.1799, 0.9751], ["O", 0.8563, 0.4762, 0.7112], ["O", 0.2259, 0.903, 0.6275], ["Si", 0.3319, 0.4991, 0.8051], ["Ge", 0.8618, 0.0226, 0.833], ["O", 0.6843, 0.0557, 0.6718], ["Ge", 0.6096, 0.4773, 0.7938], ["O", 0.1923, 0.326, 0.678], ["O", 0.6585, 0.2868, 0.619], ["O", 0.6714, 0.1654, 0.7822], ["Si", 0.5098, 0.4966, 0.6431], ["Ge", 0.0437, 0.2543, 0.7968], ["O", 0.4401, 0.3596, 0.6625], ["O", 0.4469, 0.5073, 0.7331], ["O", 0.9317, 0.3141, 0.8094], ["O", 0.9524, 0.9863, 0.7239], ["O", 0.6154, 0.688, 0.8681], ["O", 0.3481, 0.6135, 0.8821], ["Si", 0.6117, 0.0197, 0.799], ["O", 0.6628, 0.4015, 0.9507], ["O", 0.1705, 0.6504, 0.924], ["O", 0.8588, 0.8284, 0.9037], ["O", 0.6376, 0.7763, 0.7188], ["O", 0.1052, 0.2612, 0.621], ["O", 0.2146, 0.3711, 0.7865], ["Ge", 0.4163, 0.3361, 0.7378], ["O", 0.0792, 0.7285, 0.7015], ["Ge", 0.2321, 0.6025, 0.8566], ["Ge", 0.337, 0.8367, 0.6411], ["O", 0.3613, 0.9132, 0.9159], ["O", 0.2682, 0.97, 0.8098], ["O", 0.2462, 0.4911, 0.8331], ["O", 0.8985, 0.3236, 0.6614], ["O", 0.7362, 0.9887, 0.8073], ["O", 0.802, 0.1406, 0.6196], ["Ge", 0.6872, 0.0323, 0.8857], ["Si", 0.769, 0.5307, 0.9314], ["O", 0.4877, 0.2717, 0.7137], ["Ge", 0.2748, 0.497, 0.6663], ["O", 0.8827, 0.5169, 0.9132], ["O", 0.7342, 0.4246, 0.804], ["O", 0.5445, 0.5671, 0.9628], ["Ge", 0.4375, 0.068, 0.897], ["Si", 0.5111, 0.7198, 0.8864], ["Ge", 0.0331, 0.5091, 0.9072], ["O", 0.5032, 0.9062, 0.7775], ["O", 0.4995, 0.9765, 0.6252], ["O", 0.3882, 0.0923, 0.6653], ["O", 0.3376, 0.1771, 0.6173], ["O", 0.5705, 0.9981, 0.9604], ["O", 0.2386, 0.2084, 0.7389], ["O", 0.1298, 0.521, 0.7185], ["O", 0.844, 0.8487, 0.6744], ["Si", 0.7993, 0.7149, 0.6541], ["Si", 0.909, 0.6315, 0.7007], ["O", 0.6779, 0.5508, 0.9075], ["O", 0.2235, 0.8416, 0.9641], ["Ge", 0.9522, 0.8405, 0.9344], ["O", 0.6814, 0.3368, 0.6716], ["O", 0.1335, 0.0565, 0.6533], ["O", 0.8513, 0.6696, 0.9534], ["Si", 0.5255, 0.692, 0.9514], ["O", 0.6328, 0.6226, 0.6602], ["Ge", 0.3555, 0.9422, 0.837], ["Si", 0.4727, 0.6547, 0.7206], ["Si", 0.2735, 0.0645, 0.6413], ["Ge", 0.1873, 0.6611, 0.693], ["O", 0.6556, 0.8476, 0.6236], ["O", 0.3776, 0.5203, 0.637], ["O", 0.542, 0.8732, 0.8766], ["O", 0.9821, 0.9659, 0.9588], ["O", 0.5732, 0.4883, 0.614], ["O", 0.0966, 0.8446, 0.9189], ["Si", 0.8451, 0.1839, 0.6797], ["Si", 0.2143, 0.8109, 0.9317], ["O", 0.2279, 0.7765, 0.7726], ["O", 0.8472, 0.1518, 0.9625], ["O", 0.5295, 0.3632, 0.766], ["O", 0.6793, 0.846, 0.9624], ["O", 0.9236, 0.4058, 0.7605], ["O", 0.391, 0.7208, 0.7381], ["Ge", 0.0776, 0.0692, 0.7502], ["O", 0.8491, 0.7457, 0.6222], ["O", 0.122, 0.3174, 0.963], ["O", 0.618, 0.1416, 0.8908], ["O", 0.7484, 0.0126, 0.9179], ["O", 0.5314, 0.0179, 0.8275], ["O", 0.9871, 0.137, 0.7686], ["O", 0.3889, 0.6886, 0.9629], ["O", 0.7286, 0.6582, 0.7971], ["Ge", 0.8137, 0.833, 0.7104], ["O", 0.8734, 0.2312, 0.7123], ["O", 0.0662, 0.5231, 0.8714], ["O", 0.1117, 0.945, 0.7662], ["O", 0.9337, 0.1118, 0.6696], ["O", 0.2999, 0.6987, 0.62], ["O", 0.0332, 0.1484, 0.8248], ["O", 0.8247, 0.0866, 0.863], ["Ge", 0.9497, 0.4034, 0.725], ["O", 0.9329, 0.5091, 0.6223], ["Si", 0.7076, 0.0042, 0.9499], ["Ge", 0.758, 0.681, 0.8819], ["Ge", 0.6706, 0.0007, 0.637], ["O", 0.0142, 0.7478, 0.8052], ["O", 0.3716, 0.6441, 0.7897], ["Ge", 0.8095, 0.3323, 0.7886], ["O", 0.431, 0.2034, 0.9143], ["O", 0.3282, 0.8206, 0.6771], ["O", 0.5442, 0.7151, 0.9186], ["O", 0.1558, 0.5562, 0.6632], ["O", 0.3465, 0.0337, 0.8656], ["O", 0.2722, 0.7603, 0.8408], ["O", 0.8661, 0.6255, 0.6681], ["O", 0.3918, 0.6196, 0.6908], ["Ge", 0.0951, 0.1926, 0.6538], ["Ge", 0.5059, 0.2626, 0.6781], ["O", 0.8754, 0.8744, 0.8378], ["Si", 0.1541, 0.8589, 0.7878], ["Ge", 0.7967, 0.3748, 0.6422], ["O", 0.8372, 0.6946, 0.7209], ["O", 0.9511, 0.4275, 0.9648], ["O", 0.994, 0.3407, 0.918]]}, "structure_after_r2scan": {"lattice_angstrom": [[9.567, 5.524, 0.0], [-9.567, 5.524, 0.0], [0.0, 0.0, 48.07]], "sites_fractional": [["Ga", 0.9838, 0.5012, 0.5848], ["Ga", 0.1752, 0.8244, 0.5842], ["Ga", 0.9949, 0.9911, 0.5797], ["Ga", 0.1593, 0.3301, 0.5863], ["Ga", 0.3265, 0.6698, 0.5841], ["Ga", 0.3323, 0.1685, 0.5823], ["Ga", 0.5032, 0.4998, 0.5809], ["Ga", 0.6656, 0.8347, 0.5863], ["Ga", 0.5011, 0.0005, 0.5839], ["Ga", 0.6608, 0.331, 0.5823], ["Ga", 0.8295, 0.6722, 0.5868], ["Ga", 0.8302, 0.1664, 0.5826], ["N", 0.1554, 0.655, 0.5689], ["N", 0.333, 0.9982, 0.5715], ["N", 0.1603, 0.1643, 0.5709], ["N", 0.3294, 0.4997, 0.5729], ["N", 0.4975, 0.8321, 0.571], ["N", 0.496, 0.3301, 0.5681], ["N", 0.6679, 0.6749, 0.5699], ["N", 0.8319, 0.9971, 0.5702], ["N", 0.6628, 0.1622, 0.569], ["N", 0.8219, 0.5039, 0.5696], ["N", 0.0077, 0.8299, 0.5716], ["N", 0.9961, 0.3371, 0.5717], ["Ga", 0.1647, 0.6646, 0.5292], ["Ga", 0.3337, 0.9995, 0.53], ["Ga", 0.1663, 0.1674, 0.5297], ["Ga", 0.3323, 0.5002, 0.5307], ["Ga", 0.5004, 0.8332, 0.5303], ["Ga", 0.5006, 0.3332, 0.5287], ["Ga", 0.6683, 0.6691, 0.5299], ["Ga", 0.8317, 0.999, 0.5295], ["Ga", 0.6658, 0.1659, 0.5292], ["Ga", 0.8319, 0.5011, 0.5298], ["Ga", 0.0008, 0.8309, 0.5299], ["Ga", 0.9998, 0.3349, 0.5306], ["N", 0.0, 0.5, 0.5163], ["N", 0.1667, 0.8333, 0.5163], ["N", 0.0, 0.0, 0.5163], ["N", 0.1667, 0.3333, 0.5163], ["N", 0.3333, 0.6667, 0.5163], ["N", 0.3333, 0.1667, 0.5163], ["N", 0.5, 0.5, 0.5163], ["N", 0.6667, 0.8333, 0.5163], ["N", 0.5, 0.0, 0.5163], ["N", 0.6667, 0.3333, 0.5163], ["N", 0.8333, 0.6667, 0.5163], ["N", 0.8333, 0.1667, 0.5163], ["Ga", 0.0, 0.5, 0.4756], ["Ga", 0.1667, 0.8333, 0.4756], ["Ga", 0.0, 0.0, 0.4756], ["Ga", 0.1667, 0.3333, 0.4756], ["Ga", 0.3333, 0.6667, 0.4756], ["Ga", 0.3333, 0.1667, 0.4756], ["Ga", 0.5, 0.5, 0.4756], ["Ga", 0.6667, 0.8333, 0.4756], ["Ga", 0.5, 0.0, 0.4756], ["Ga", 0.6667, 0.3333, 0.4756], ["Ga", 0.8333, 0.6667, 0.4756], ["Ga", 0.8333, 0.1667, 0.4756], ["N", 0.1667, 0.6667, 0.4623], ["N", 0.3333, 1.0, 0.4623], ["N", 0.1667, 0.1667, 0.4623], ["N", 0.3333, 0.5, 0.4623], ["N", 0.5, 0.8333, 0.4623], ["N", 0.5, 0.3333, 0.4623], ["N", 0.6667, 0.6667, 0.4623], ["N", 0.8333, 1.0, 0.4623], ["N", 0.6667, 0.1667, 0.4623], ["N", 0.8333, 0.5, 0.4623], ["N", 0.0, 0.8333, 0.4623], ["N", 1.0, 0.3333, 0.4623], ["Ga", 0.1667, 0.6667, 0.4216], ["Ga", 0.3333, 1.0, 0.4216], ["Ga", 0.1667, 0.1667, 0.4216], ["Ga", 0.3333, 0.5, 0.4216], ["Ga", 0.5, 0.8333, 0.4216], ["Ga", 0.5, 0.3333, 0.4216], ["Ga", 0.6667, 0.6667, 0.4216], ["Ga", 0.8333, 1.0, 0.4216], ["Ga", 0.6667, 0.1667, 0.4216], ["Ga", 0.8333, 0.5, 0.4216], ["Ga", 0.0, 0.8333, 0.4216], ["Ga", 1.0, 0.3333, 0.4216], ["N", 0.0, 0.5, 0.4083], ["N", 0.1667, 0.8333, 0.4083], ["N", 0.0, 0.0, 0.4083], ["N", 0.1667, 0.3333, 0.4083], ["N", 0.3333, 0.6667, 0.4083], ["N", 0.3333, 0.1667, 0.4083], ["N", 0.5, 0.5, 0.4083], ["N", 0.6667, 0.8333, 0.4083], ["N", 0.5, 0.0, 0.4083], ["N", 0.6667, 0.3333, 0.4083], ["N", 0.8333, 0.6667, 0.4083], ["N", 0.8333, 0.1667, 0.4083], ["Ga", 0.0, 0.5, 0.3676], ["Ga", 0.1667, 0.8333, 0.3676], ["Ga", 0.0, 0.0, 0.3676], ["Ga", 0.1667, 0.3333, 0.3676], ["Ga", 0.3333, 0.6667, 0.3676], ["Ga", 0.3333, 0.1667, 0.3676], ["Ga", 0.5, 0.5, 0.3676], ["Ga", 0.6667, 0.8333, 0.3676], ["Ga", 0.5, 0.0, 0.3676], ["Ga", 0.6667, 0.3333, 0.3676], ["Ga", 0.8333, 0.6667, 0.3676], ["Ga", 0.8333, 0.1667, 0.3676], ["N", 0.1667, 0.6667, 0.3542], ["N", 0.3333, 1.0, 0.3542], ["N", 0.1667, 0.1667, 0.3542], ["N", 0.3333, 0.5, 0.3542], ["N", 0.5, 0.8333, 0.3542], ["N", 0.5, 0.3333, 0.3542], ["N", 0.6667, 0.6667, 0.3542], ["N", 0.8333, 1.0, 0.3542], ["N", 0.6667, 0.1667, 0.3542], ["N", 0.8333, 0.5, 0.3542], ["N", 0.0, 0.8333, 0.3542], ["N", 1.0, 0.3333, 0.3542], ["H", 0.3333, 1.0, 0.333], ["H", 0.1667, 0.1667, 0.333], ["H", 0.3333, 0.5, 0.333], ["H", 0.5, 0.8333, 0.333], ["H", 0.6667, 0.6667, 0.333], ["H", 0.6667, 0.1667, 0.333], ["H", 0.8333, 0.5, 0.333], ["H", 0.0, 0.8333, 0.333], ["H", 1.0, 0.3333, 0.333], ["Ga", 0.9987, 0.4942, 0.0006], ["Ga", 0.1765, 0.8356, 0.0004], ["Ga", 0.0045, 0.9975, 0.9978], ["Ga", 0.17, 0.3316, 0.9994], ["Ga", 0.3393, 0.6706, 0.9996], ["Ga", 0.3443, 0.1788, 0.9998], ["Ga", 0.5006, 0.5029, 0.9986], ["Ga", 0.6692, 0.8373, 0.0031], ["Ga", 0.5072, 0.0122, 0.9963], ["Ga", 0.6584, 0.3238, 0.0009], ["Ga", 0.8343, 0.6662, 0.9994], ["Ga", 0.84, 0.1693, 0.004], ["N", 0.1675, 0.663, 0.0125], ["N", 0.3387, 0.0055, 0.013], ["N", 0.1666, 0.1631, 0.0125], ["N", 0.3345, 0.5002, 0.0127], ["N", 0.5029, 0.84, 0.0137], ["N", 0.5069, 0.346, 0.0152], ["N", 0.6729, 0.671, 0.0132], ["N", 0.8406, 0.0007, 0.0134], ["N", 0.674, 0.1677, 0.0146], ["N", 0.8302, 0.4981, 0.0116], ["N", 0.0032, 0.8301, 0.0117], ["N", 0.0051, 0.3335, 0.0153], ["Ga", 0.1673, 0.6661, 0.0536], ["Ga", 0.3353, 0.0015, 0.0534], ["Ga", 0.1666, 0.1662, 0.0532], ["Ga", 0.3335, 0.4998, 0.0534], ["Ga", 0.4996, 0.835, 0.0538], ["Ga", 0.5005, 0.3353, 0.0546], ["Ga", 0.667, 0.6661, 0.054], ["Ga", 0.835, 1.0, 0.0543], ["Ga", 0.6662, 0.1658, 0.0545], ["Ga", 0.8322, 0.4995, 0.0534], ["Ga", 0.0006, 0.8332, 0.0533], ["Ga", 0.0014, 0.3337, 0.0549], ["N", 0.0, 0.5, 0.0673], ["N", 0.1667, 0.8333, 0.0673], ["N", 0.0, 0.0, 0.0673], ["N", 0.1667, 0.3333, 0.0673], ["N", 0.3333, 0.6667, 0.0673], ["N", 0.3333, 0.1667, 0.0673], ["N", 0.5, 0.5, 0.0673], ["N", 0.6667, 0.8333, 0.0673], ["N", 0.5, 0.0, 0.0673], ["N", 0.6667, 0.3333, 0.0673], ["N", 0.8333, 0.6667, 0.0673], ["N", 0.8333, 0.1667, 0.0673], ["Ga", 0.0, 0.5, 0.1081], ["Ga", 0.1667, 0.8333, 0.1081], ["Ga", 0.0, 0.0, 0.1081], ["Ga", 0.1667, 0.3333, 0.1081], ["Ga", 0.3333, 0.6667, 0.1081], ["Ga", 0.3333, 0.1667, 0.1081], ["Ga", 0.5, 0.5, 0.1081], ["Ga", 0.6667, 0.8333, 0.1081], ["Ga", 0.5, 0.0, 0.1081], ["Ga", 0.6667, 0.3333, 0.1081], ["Ga", 0.8333, 0.6667, 0.1081], ["Ga", 0.8333, 0.1667, 0.1081], ["N", 0.1667, 0.6667, 0.1214], ["N", 0.3333, 1.0, 0.1214], ["N", 0.1667, 0.1667, 0.1214], ["N", 0.3333, 0.5, 0.1214], ["N", 0.5, 0.8333, 0.1214], ["N", 0.5, 0.3333, 0.1214], ["N", 0.6667, 0.6667, 0.1214], ["N", 0.8333, 1.0, 0.1214], ["N", 0.6667, 0.1667, 0.1214], ["N", 0.8333, 0.5, 0.1214], ["N", 0.0, 0.8333, 0.1214], ["N", 1.0, 0.3333, 0.1214], ["Ga", 0.1667, 0.6667, 0.1621], ["Ga", 0.3333, 1.0, 0.1621], ["Ga", 0.1667, 0.1667, 0.1621], ["Ga", 0.3333, 0.5, 0.1621], ["Ga", 0.5, 0.8333, 0.1621], ["Ga", 0.5, 0.3333, 0.1621], ["Ga", 0.6667, 0.6667, 0.1621], ["Ga", 0.8333, 1.0, 0.1621], ["Ga", 0.6667, 0.1667, 0.1621], ["Ga", 0.8333, 0.5, 0.1621], ["Ga", 0.0, 0.8333, 0.1621], ["Ga", 1.0, 0.3333, 0.1621], ["N", 0.0, 0.5, 0.1754], ["N", 0.1667, 0.8333, 0.1754], ["N", 0.0, 0.0, 0.1754], ["N", 0.1667, 0.3333, 0.1754], ["N", 0.3333, 0.6667, 0.1754], ["N", 0.3333, 0.1667, 0.1754], ["N", 0.5, 0.5, 0.1754], ["N", 0.6667, 0.8333, 0.1754], ["N", 0.5, 0.0, 0.1754], ["N", 0.6667, 0.3333, 0.1754], ["N", 0.8333, 0.6667, 0.1754], ["N", 0.8333, 0.1667, 0.1754], ["Ga", 0.0, 0.5, 0.2161], ["Ga", 0.1667, 0.8333, 0.2161], ["Ga", 0.0, 0.0, 0.2161], ["Ga", 0.1667, 0.3333, 0.2161], ["Ga", 0.3333, 0.6667, 0.2161], ["Ga", 0.3333, 0.1667, 0.2161], ["Ga", 0.5, 0.5, 0.2161], ["Ga", 0.6667, 0.8333, 0.2161], ["Ga", 0.5, 0.0, 0.2161], ["Ga", 0.6667, 0.3333, 0.2161], ["Ga", 0.8333, 0.6667, 0.2161], ["Ga", 0.8333, 0.1667, 0.2161], ["N", 0.1667, 0.6667, 0.2294], ["N", 0.3333, 1.0, 0.2294], ["N", 0.1667, 0.1667, 0.2294], ["N", 0.3333, 0.5, 0.2294], ["N", 0.5, 0.8333, 0.2294], ["N", 0.5, 0.3333, 0.2294], ["N", 0.6667, 0.6667, 0.2294], ["N", 0.8333, 1.0, 0.2294], ["N", 0.6667, 0.1667, 0.2294], ["N", 0.8333, 0.5, 0.2294], ["N", 0.0, 0.8333, 0.2294], ["N", 1.0, 0.3333, 0.2294], ["H", 0.3333, 1.0, 0.2506], ["H", 0.1667, 0.1667, 0.2506], ["H", 0.3333, 0.5, 0.2506], ["H", 0.5, 0.8333, 0.2506], ["H", 0.6667, 0.6667, 0.2506], ["H", 0.6667, 0.1667, 0.2506], ["H", 0.8333, 0.5, 0.2506], ["H", 0.0, 0.8333, 0.2506], ["H", 1.0, 0.3333, 0.2506], ["O", 0.4747, 0.5103, 0.8116], ["O", 0.8436, 0.6659, 0.8529], ["O", 0.3518, 0.2793, 0.9666], ["Si", 0.3761, 0.7905, 0.7693], ["Si", 0.9869, 0.3186, 0.9511], ["Ge", 0.4834, 0.2735, 0.9482], ["Ge", 0.8746, 0.7582, 0.821], ["O", 0.5228, 0.1879, 0.9746], ["O", 0.8936, 0.5329, 0.7012], ["O", 0.2377, 0.9468, 0.637], ["Si", 0.3402, 0.5274, 0.8041], ["Ge", 0.8703, 0.0547, 0.8324], ["O", 0.6971, 0.086, 0.6717], ["Ge", 0.6172, 0.5083, 0.7946], ["O", 0.2037, 0.3762, 0.6804], ["O", 0.676, 0.2931, 0.6182], ["O", 0.6775, 0.1966, 0.7828], ["Si", 0.525, 0.5406, 0.6429], ["Ge", 0.056, 0.2867, 0.7945], ["O", 0.4433, 0.4095, 0.6639], ["O", 0.464, 0.5511, 0.7369], ["O", 0.956, 0.3672, 0.801], ["O", 0.9724, 0.0251, 0.7218], ["O", 0.6249, 0.7102, 0.8676], ["O", 0.3533, 0.6255, 0.8803], ["Si", 0.6186, 0.0508, 0.7994], ["O", 0.6623, 0.41, 0.9488], ["O", 0.172, 0.6552, 0.9244], ["O", 0.8648, 0.8441, 0.9039], ["O", 0.6569, 0.8155, 0.72], ["O", 0.139, 0.3189, 0.624], ["O", 0.2303, 0.3963, 0.7851], ["Ge", 0.4327, 0.3782, 0.7384], ["O", 0.114, 0.7862, 0.7015], ["Ge", 0.2355, 0.6207, 0.8559], ["Ge", 0.3443, 0.8728, 0.6425], ["O", 0.3625, 0.9182, 0.9159], ["O", 0.2762, 0.9944, 0.8097], ["O", 0.2451, 0.513, 0.8309], ["O", 0.898, 0.353, 0.6594], ["O", 0.7456, 0.0227, 0.8069], ["O", 0.8231, 0.1434, 0.6198], ["Ge", 0.6878, 0.0455, 0.8859], ["Si", 0.7705, 0.5392, 0.93], ["O", 0.528, 0.3433, 0.714], ["Ge", 0.2957, 0.5413, 0.6666], ["O", 0.884, 0.5225, 0.9123], ["O", 0.7373, 0.4515, 0.805], ["O", 0.5443, 0.5717, 0.9624], ["Ge", 0.4351, 0.075, 0.8976], ["Si", 0.5148, 0.7337, 0.8859], ["Ge", 0.0354, 0.516, 0.9071], ["O", 0.5091, 0.9357, 0.7784], ["O", 0.51, 0.9988, 0.6258], ["O", 0.4216, 0.1523, 0.6683], ["O", 0.348, 0.2051, 0.6189], ["O", 0.5716, 0.0017, 0.9608], ["O", 0.2584, 0.2411, 0.7366], ["O", 0.142, 0.5639, 0.7204], ["O", 0.8418, 0.898, 0.6717], ["Si", 0.8178, 0.7695, 0.6512], ["Si", 0.9454, 0.6942, 0.6961], ["O", 0.6847, 0.5646, 0.9057], ["O", 0.2232, 0.8474, 0.964], ["Ge", 0.956, 0.8482, 0.9344], ["O", 0.6974, 0.424, 0.666], ["O", 0.1621, 0.1125, 0.6592], ["O", 0.8531, 0.6758, 0.9524], ["Si", 0.5255, 0.6969, 0.9508], ["O", 0.6574, 0.6579, 0.6593], ["Ge", 0.3599, 0.9618, 0.8369], ["Si", 0.4921, 0.6942, 0.7215], ["Si", 0.295, 0.11, 0.646], ["Ge", 0.213, 0.7064, 0.6949], ["O", 0.6469, 0.8574, 0.6245], ["O", 0.4014, 0.5805, 0.6368], ["O", 0.5425, 0.8868, 0.8765], ["O", 0.9863, 0.9713, 0.9592], ["O", 0.5783, 0.5072, 0.6149], ["O", 0.0983, 0.8495, 0.9186], ["Si", 0.8543, 0.2203, 0.6792], ["Si", 0.2153, 0.8161, 0.9317], ["O", 0.2355, 0.8045, 0.7717], ["O", 0.8484, 0.1563, 0.9624], ["O", 0.5309, 0.3889, 0.7679], ["O", 0.6798, 0.85, 0.9619], ["O", 0.8833, 0.4552, 0.7545], ["O", 0.4053, 0.7605, 0.7373], ["Ge", 0.0965, 0.1028, 0.7484], ["O", 0.8532, 0.7923, 0.6181], ["O", 0.1225, 0.322, 0.9628], ["O", 0.6167, 0.1521, 0.8922], ["O", 0.7476, 0.0197, 0.9177], ["O", 0.5378, 0.0433, 0.8284], ["O", 0.0024, 0.1628, 0.7678], ["O", 0.3891, 0.6924, 0.9629], ["O", 0.7377, 0.6893, 0.7965], ["Ge", 0.8291, 0.8758, 0.7081], ["O", 0.8773, 0.2766, 0.7114], ["O", 0.0712, 0.5367, 0.8714], ["O", 0.1291, 0.9798, 0.765], ["O", 0.9543, 0.1589, 0.6719], ["O", 0.2761, 0.7593, 0.6138], ["O", 0.0365, 0.1931, 0.825], ["O", 0.8269, 0.106, 0.8634], ["Ge", 0.9563, 0.4517, 0.7225], ["O", 0.9374, 0.5451, 0.6197], ["Si", 0.7083, 0.0088, 0.9497], ["Ge", 0.7658, 0.7007, 0.8815], ["Ge", 0.6797, 0.0187, 0.6376], ["O", 0.0219, 0.7778, 0.8034], ["O", 0.378, 0.6715, 0.7885], ["Ge", 0.8118, 0.3684, 0.7856], ["O", 0.4225, 0.2055, 0.9154], ["O", 0.3637, 0.8564, 0.6783], ["O", 0.5431, 0.7217, 0.9181], ["O", 0.1803, 0.6065, 0.6638], ["O", 0.3455, 0.0456, 0.8662], ["O", 0.2763, 0.7797, 0.8404], ["O", 0.9174, 0.7129, 0.6638], ["O", 0.4163, 0.6529, 0.6916], ["Ge", 0.1152, 0.2403, 0.6562], ["Ge", 0.5288, 0.3266, 0.6782], ["O", 0.8938, 0.9119, 0.8356], ["Si", 0.1642, 0.8887, 0.7868], ["Ge", 0.8048, 0.4114, 0.6401], ["O", 0.8607, 0.7405, 0.7168], ["O", 0.9521, 0.4318, 0.9646], ["O", 0.9958, 0.3471, 0.9177]]}, "definitions": "The barrier for holes is the channel's valence edge less the insulator's, and that for electrons is the insulator's conduction edge less the channel's. By our own rule, the glass's valence edge passes over one filled level for every 20 anions, which in oxides usually puts it 0.2 to 0.7 eV under the highest, and with nitrogen can put it further. Its conduction edge passes over up to as many empty levels that are spread over fewer than ten atoms.", "run_times": ["r²SCAN and HSE06 on the channel's crystal (4 atoms): 11 s on 16 vCPUs (Intel Xeon).", "melt, quench and vibrations of the glass with PET-MAD, 6 runs (114 atoms): 2,387 to 2,602 s each on 4 vCPUs (AMD EPYC).", "r²SCAN relaxation of the glass in the DFT code, 6 runs (114 atoms): 89 to 183 s each on 16 vCPUs (AMD EPYC).", "levels of the glass in the DFT code, once with HSE06 and twice with dielectric-dependent PBE0, 6 runs (114 atoms): 333 to 648 s each on 16 vCPUs (AMD EPYC, Intel Xeon).", "melt and quench of the insulator on the channel with PET-MAD, 10 runs (297 atoms): 989 to 3,298 s each on 16 vCPUs (AMD EPYC, Intel Xeon).", "r²SCAN relaxation of the stack in the DFT code, 10 runs (387 atoms): 531 to 1,775 s each on 16 vCPUs (AMD EPYC, Intel Xeon)."]}